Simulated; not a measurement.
{"formula": "MgP2", "space_group": "P4_32_12", "property": "point defect", "of": {"defect": "P vacancy", "site": ["P", "8b", 0.0191, 0.0225, 0.6272]}, "method": {"name": "HSE06 supercell at one k-point, with the atoms held where r²SCAN left them after a search in PBEsol, and corrected for its size", "program": "VASP 6.6.1, with our DFT code for the band gap and the permittivities, and pydefect 0.10.1 for the correction"}, "notes": ["Only the nearest neighbours are listed, so longer bonds may be left out.", "The remaining notes are on the crystal's structure and ground state.", "The gap in r²SCAN is typically 20 to 30% too narrow, by our tests."], "caution": "Some of these results are doubtful; see the notes after them.", "values": {"host_band_gap_eV": 2.15, "stable_charges": [1, 0, -1], "transition_levels": [{"charges": "+1/0", "above_valence_band_eV": 1.22, "below_conduction_band_eV": 0.94}, {"charges": "0/-1", "above_valence_band_eV": 1.23, "below_conduction_band_eV": 0.93}]}, "structure": {"cell": {"a": 5.31, "c": 19.639}, "sites": [["Mg", "8b", 0.1256, 0.3535, 0.1991], ["P", "8b", 0.0191, 0.0225, 0.6272], ["P", "8b", 0.196, 0.7199, 0.436]], "relaxed_in": "r²SCAN", "starting_structure": "a guess, made by putting other elements into another crystal's structure, and relaxing or resizing it with learned potentials"}, "ground_state": {"method": "r²SCAN", "program": "our DFT code", "energy_above_hull_meV_per_atom": 60, "magnetic_order": "none"}, "notes_on_the_results": {"notes": ["Charges from +3 to −1 were calculated, in a supercell of 96 atoms whose images lie 10.6 Å apart. There, at one mean-value k-point, away from Γ, VASP relaxed 15 defect structures with PBEsol, and then, with r²SCAN, the best at each charge that the defect held. A relaxation stops, often at its first step in the second functional, once it is predicted to gain under 4 meV more in the first or 8 meV in the second, and that gain is counted. One that runs out of steps may have up to 50 meV left. The size correction (after Kumagai and Oba) uses a static permittivity of 8.1 to 8.8 by axis. Of two sites it is on the one that is lowest at a charge of +1, by 0.00 eV in PBEsol. Its other charges were started only there, and on another site its levels may differ.", "VASP then ran HSE06 on three of the defect's structures and on the perfect cell, with the atoms held. Those are the states that were stable in r²SCAN or might become so, and the hybrid hasn't tested any other charge. The valence-band top is the perfect cell's highest level, moved by r²SCAN's step from its k-point to the true top, and the gap of 2.2 eV is HSE06's by our DFT code.", "As the Fermi level rises through the gap, the defect's charge goes from +1 to 0, then −1. (+1/0) lies 1.22 eV above the valence-band top and 0.94 eV below the conduction-band bottom. (0/−1) lies 1.23 eV above the valence-band top and 0.93 eV below the conduction-band bottom.", "Counting from the valence-band top, the study from r²SCAN's energies, in the same gap, has (+1/0) at 1.13 eV; (0/−1) at 1.27 eV.", "At a charge of +1, one P atom nearby moves 1.0 Å, to lie between two empty sites, and then has 2 P at 2.27 to 2.32 Å. At a charge of 0, with one unpaired electron and 53% of the atoms' spin on one P, its 2 nearest P (at first 2.17 to 2.22 Å away) move by 0.1 to 0.5 Å inwards, and its 2 nearest Mg (at first 2.57 Å away) move by up to 0.2 Å inwards. At a charge of −1, its 2 nearest P (at first 2.17 to 2.22 Å away) move about 0.25 Å inwards, and its 2 nearest Mg (at first 2.57 Å away) move about 0.55 Å inwards.", "The charge 0 is stable by only 0.01 eV, which is within this method's error, so it may not be stable at all."], "on_the_method": {"known_error": "This sort of defect wasn't checked systematically, but donors' levels deeper than 0.1 eV were 0.3 eV from measured ones on average, and anion vacancies' 0.5 eV."}}, "run_times": {"this_property": ["Our DFT code, r²SCAN single point (24 atoms, 18 k-points): 14 s on 4 vCPUs (AMD EPYC).", "Our DFT code, HSE06 single point with band energies (24 atoms, 18 k-points, bands at 3 k-points): 2.5 min on 16 vCPUs (Intel Xeon).", "Our DFT code, r²SCAN single point with band energies (24 atoms, 36 k-points, bands at 4 k-points): 16 s on 4 vCPUs (AMD EPYC).", "Our DFT code, r²SCAN DFPT Γ-point phonons, permittivity and Born charges with their ground state (24 atoms, 32 k-points, further k-points of its own for the field's response): 2.0 min on 16 vCPUs (AMD EPYC).", "pydefect, finite-size charge corrections, 16 runs: 2 to 4 s each on 4 vCPUs (AMD EPYC), summing to 48 s.", "Its runs, timed or not, include those on the perfect crystal, and the semilocal search for the defect's structures."]}}